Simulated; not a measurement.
{"formula": "YIr6Ge3Si", "space_group": "P-6m2", "property": "surface energy and work function", "of": {"face": "(1 0 -1 0)", "terminations": ["2 Ge, with Ir at 0.82 Å beneath it as cut", "Ir, with 2 Ir at 0.41 Å beneath it as cut"]}, "method": {"name": "r²SCAN on a slab", "program": "dft", "known_error": "In our r²SCAN tests, work functions were 0.2 eV too low on average and up to 0.7 (37 faces of 16 crystals), and five elements' mean surface energies within 21% of measurement; compounds' are untested."}, "notes": ["The surface stress is rough: in our test on one face of a metal, it went from 0.8 to 1.9 N/m with the mesh and the thickness.", "The cut breaks 21.9 Ir–Ge (2.44 to 2.57 Å), 7.3 Ir–Ir (2.91 Å) and 7.3 Y–Ir (3.15 Å) bonds per nm², for the two new faces together.", "The slab's two sides differ, so its energy and stress are their means, and any pair of numbers is in the order of the terminations.", "The slab is bare and stoichiometric. A learned potential (PET-OMat) chose its cut and starting positions, from which r²SCAN relaxed it, with its middle held. A reconstruction may have been missed, and no other thickness was tried.", "The values leave out spin–orbit coupling."], "structure": {"cell": {"a": 7.113, "c": 3.858}, "sites": [["Y", "1a", 0, 0, 0], ["Ir", "3j", 0.5303, 0.4697, 0], ["Ir", "3k", 0.2018, 0.7982, 0.5], ["Ge", "3k", 0.8058, 0.1942, 0.5], ["Si", "1c", "1/3", "2/3", 0]], "relaxed_in": "r²SCAN", "starting_structure": "a guess, made by putting other elements into another crystal's structure, and relaxing or resizing it with learned potentials", "slab": {"atoms": 22, "thickness_A": 12.3, "surface_cell": {"a": 3.86, "b": 7.11, "gamma": 90.0}}}, "values": {"mean_surface_energy_J_per_m2": 2.08, "work_function_eV": [4.84, 5.01], "mean_tensile_surface_stress_averaged_over_directions_N_per_m": 1.5, "outer_atoms_move_out_from_slab_middle_A": [{"Ge": 0.05}, {"Ir": -0.23}]}, "ground_state": {"method": "r²SCAN", "program": "dft", "energy_above_hull_meV_per_atom": 0, "magnetic_order": "none"}, "notes_on_the_results": {"notes": ["Another cut of this face gives 2.2 J/m², as the mean of its two sides."]}, "run_times": {"this_property": ["The learned potential PET-OMat, first guess at the structure, which DFT may not use (11 atoms): 6 s on 4 vCPUs (AMD EPYC).", "The learned potential PET-OMat, screening and relaxations of candidate slabs, 3 runs (at most 112 atoms): from 31 s (1 face) to 3.8 min (10 faces) on 16 vCPUs, summing to 5.2 min.", "r²SCAN relaxation in a fixed cell, 4 runs (cell with vacuum): from 18 s (33 atoms, 36 k-points, 6 steps) to 1.7 min (44 atoms, 30 k-points, 6 steps) on 16 vCPUs, summing to 4.3 min.", "r²SCAN single point, 6 runs: from 15 s (33 atoms, 64 k-points, cell with vacuum) to 91 s (44 atoms, 56 k-points, cell with vacuum) on 16 vCPUs, summing to 5.6 min.", "r²SCAN single point, 2 runs (11 atoms): 17 s (1,088 k-points) and 76 s (1,232 k-points) on 4 vCPUs (AMD EPYC).", "Together these used 4.1 vCPU-hours.", "These runs were for 4 cuts of its faces together."]}}